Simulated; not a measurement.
{"formula": "RbAm2Cl6", "space_group": "P-31m", "property": "band gap", "method": {"name": "HSE06, without phonons or spin–orbit coupling", "program": "Our DFT code, with its own PAW data", "known_error": "We have no test on such magnets, and in our tests on four magnetic dioxides of actinides HSE06 missed the measured gap by 0.3 eV on average."}, "notes": ["With americium this gap may depend on the code: in our one test, of its diiodide, VASP's was 0.4 eV narrower than our DFT code's.", "HSE06 with spin–orbit coupling isn't set up here for magnets.", "Spin–orbit coupling, which is left out, splits a partly filled f shell, and may change this gap markedly.", "The remaining notes are on the crystal's structure and ground state.", "Nearly all the compounds of Am from which the hull is built are copies of like elements' compounds, so a missing competing phase is likelier than usual.", "A partly filled 5f shell has several states in r²SCAN, and a calculation can end in one that is up to 0.1 eV per atom above the lowest, with another gap and another ranking of the magnetic orders. In our tests, r²SCAN's volumes for metals with moments on americium ran from 4 to 15% too large. In our tests against measurement, r²SCAN bound trivalent americium too weakly, by about 0.8 eV for each Am atom, and tetravalent by 0.4. So it can make americium divalent where it really isn't.", "The ground state's moments on americium are the spins alone, without the orbital moments that spin–orbit coupling brings. In trivalent americium, the usual kind, the orbital moment cancels the spin, so americium may really have no moment.", "DFT can miss strong correlation in the 5f bands of americium, so the real states at the Fermi level may be quite different.", "Without a U, r²SCAN+rVV10 can turn an insulating oxide or halide with moments into a metal.", "r²SCAN+rVV10 can give a metal moments that are too large, or that the real one lacks, and can choose the wrong order."], "caution": "The crystal's structure or ground state is in some doubt; see the notes after the results.", "structure": {"cell": {"a": 7.315, "c": 6.62}, "sites": [["Rb", "1a", 0, 0, 0], ["Am", "2d", "1/3", "2/3", 0.5], ["Cl", "6k", 0.3762, 0, 0.2622]], "relaxed_in": "r²SCAN+rVV10", "starting_structure": "a guess, made by putting other elements into another crystal's structure, with its cell estimated from like compounds, by learned potentials and a fit to DFT's volumes"}, "values": {"band_gap_eV": 0.21, "gap_type": null, "least_direct_gap_eV": null, "band_gap_with_spin_orbit_eV": null}, "ground_state": {"method": "r²SCAN+rVV10", "program": "our DFT code", "energy_above_hull_meV_per_atom": 57, "band_gap_eV": 0.0, "band_gap_with_spin_orbit_eV": 0.0, "magnetic_order": "ferromagnetic", "kind_of_order_is_decided_in_this_method": false}, "notes_on_the_results": {"notes": ["By itself the majority spin has a gap of 0.21 eV, and the minority spin one of 6.94.", "The band edges were sought over the whole zone, but the least direct gap wasn't.", "HSE06's state is the lowest that our DFT code found in a search among other orbitals, spin states and valences, in the ground state's cell and magnetic order.", "It lies 0.7 meV per atom below the state that HSE06 reaches without a search, which over the whole zone has no gap, or one under 0.05 eV.", "So the result hangs on a very small difference in energy.", "Its electrons have less symmetry than the structure, which wasn't relaxed in that state.", "A distortion would probably widen the gap.", "The search can miss a lower state, and doesn't try orders of the charges or orbitals that need a larger cell.", "The gap is from a k-mesh of 60 points, and is 2% narrower on one of 168.", "The remaining notes are on the crystal's structure and ground state.", "The magnetic order is undecided, since the lowest states are too close to rank with confidence.", "A distortion to a lower symmetry strains the crystal by up to 1.1% and shifts atoms by up to 0.06 Å, which is averaged out in the structure that is given."]}, "run_times": {"this_property": ["Our DFT code, HSE06 single point (9 atoms, 60 k-points, spin-polarised): 2.2 min on 16 vCPUs (Intel Xeon).", "Our DFT code, HSE06 search for a lower state of the electrons (9 atoms, 60 k-points, spin-polarised): 30 min on 16 vCPUs (Intel Xeon).", "Our DFT code, HSE06 single point with a search for the band edges (9 atoms, 60 k-points, spin-polarised): 96 s on 16 vCPUs (Intel Xeon).", "Our DFT code, HSE06 single point with a search for the band edges, on a denser k-mesh (9 atoms, 168 k-points, spin-polarised): 5.6 min on 16 vCPUs (Intel Xeon).", "Our DFT code, HSE06 single point, repeated for the band edges of the state without a search (9 atoms, 60 k-points, spin-polarised): 47 s on 16 vCPUs (Intel Xeon).", "Our DFT code, HSE06 single point for the band edges of the state without a search (9 atoms, 60 k-points, spin-polarised): 32 s on 16 vCPUs (Intel Xeon).", "Together these used 11 vCPU-hours."]}}